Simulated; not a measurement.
{"formula": "Sr2FeO3", "space_group": "Immm", "property": "infrared spectrum", "method": {"name": "r²SCAN+U (U = 2.5 eV on Fe), from the harmonic vibrations at Γ and the Born charges, with those charges from Berry phases, and with the electronic permittivity in HSE06", "program": "dft", "known_error": "In our tests of r²SCAN on 200 measured infrared and Raman lines of 41 crystals, half of the frequencies were within 1.6% and nine in ten within 7%, soft ones worst, but no intensity was compared with a measurement; none of those tests was on a magnet."}, "notes": ["In our tests HSE06's electronic permittivity was 5% below the measured one in MnO, and 7 to 25% below PBEsol+U's in four oxides.", "By symmetry, the optical modes are 2Ag + 2B2g + 2B3g, seen in Raman spectra alone; and 3B1u + 3B2u + 3B3u, seen in infrared spectra alone.", "The magnetic order has less symmetry than the atoms, and the modes are averaged over its domains, so any splitting that it causes is left out.", "The lines are at their harmonic, transverse frequencies. Stability away from Γ wasn't calculated. Intensities are areas, averaged over directions and for a mole of the formula as it's written. A relative one has the largest as 100, and is null where symmetry forbids the line. Brackets give the direction of the field that is absorbed. Only the main shares of the kinetic energy are given. A line with no motion named may still stretch bonds.", "The remaining notes are on the crystal's structure and ground state.", "In our tests on oxides, the gap in r²SCAN with a U missed measured ones by 0.5 eV on average, and was about as often too wide as too narrow.", "r²SCAN+U can choose the wrong magnetic order, or give one to a crystal that really has none."], "caution": "The crystal's structure or ground state is in some doubt; see the notes after the results.", "structure": {"cell": {"a": 3.532, "b": 3.942, "c": 12.936}, "sites": [["Sr", "4i", 0, 0, 0.3504], ["Fe", "2a", 0, 0, 0], ["O", "2d", 0.5, 0, 0.5], ["O", "4i", 0, 0, 0.1571]], "relaxed_in": "r²SCAN+U (U = 2.5 eV on Fe)", "starting_structure": "a calculated one from the Materials Project"}, "values": {"infrared_active_lines": 9, "strongest_line_cm-1": 327, "its_intensity_km_per_mol": 1052, "total_intensity_km_per_mol": 3670, "highest_polar_longitudinal_frequency_cm-1": 658, "lines": [{"frequency_cm-1": 117, "symmetry": "B2g", "relative_intensity": null, "raman_active": true, "kinetic_energy": "Sr 96%"}, {"frequency_cm-1": 128, "symmetry": "B3g", "relative_intensity": null, "raman_active": true, "kinetic_energy": "Sr 99%"}, {"frequency_cm-1": 135, "symmetry": "B3u (∥ a)", "relative_intensity": 9, "raman_active": false, "kinetic_energy": "O 98%"}, {"frequency_cm-1": 171, "symmetry": "B3u (∥ a)", "relative_intensity": 22, "raman_active": false, "kinetic_energy": "Fe 48%, Sr 35%, O 17%"}, {"frequency_cm-1": 172, "symmetry": "B2u (∥ b)", "relative_intensity": 19, "raman_active": false, "kinetic_energy": "Fe 43%, Sr 36%, O 20%"}, {"frequency_cm-1": 195, "symmetry": "B2g", "relative_intensity": null, "raman_active": true, "kinetic_energy": "O 96%"}, {"frequency_cm-1": 196, "symmetry": "Ag", "relative_intensity": null, "raman_active": true, "kinetic_energy": "Sr 99%"}, {"frequency_cm-1": 213, "symmetry": "B1u (∥ c)", "relative_intensity": 18, "raman_active": false, "kinetic_energy": "Fe 45%, Sr 36%, O 19%"}, {"frequency_cm-1": 278, "symmetry": "B3u (∥ a)", "relative_intensity": 38, "raman_active": false, "kinetic_energy": "O 67%, Fe 32%"}, {"frequency_cm-1": 280, "symmetry": "B2u (∥ b)", "relative_intensity": 77, "raman_active": false, "kinetic_energy": "O 74%, Fe 26%"}, {"frequency_cm-1": 300, "symmetry": "B3g", "relative_intensity": null, "raman_active": true, "kinetic_energy": "O 99%"}, {"frequency_cm-1": 327, "symmetry": "B1u (∥ c)", "relative_intensity": 100, "raman_active": false, "kinetic_energy": "O 65%, Fe 35%", "motion": "stretches Fe–O"}, {"frequency_cm-1": 451, "symmetry": "B1u (∥ c)", "relative_intensity": 19, "raman_active": false, "kinetic_energy": "O 99%"}, {"frequency_cm-1": 477, "symmetry": "Ag", "relative_intensity": null, "raman_active": true, "kinetic_energy": "O 99%", "motion": "stretches Fe–O"}, {"frequency_cm-1": 566, "symmetry": "B2u (∥ b)", "relative_intensity": 46, "raman_active": false, "kinetic_energy": "O 89%", "motion": "stretches Fe–O"}]}, "ground_state": {"method": "r²SCAN+U", "program": "dft", "energy_above_hull_meV_per_atom": 6, "magnetic_order": "antiferromagnetic"}, "notes_on_the_results": {"notes": ["The Born charges, as means over directions and each element's atoms, are 2.45 for Sr, 1.93 for Fe and −2.28 for O.", "The remaining notes are on the crystal's structure and ground state.", "The lowest calculated mixture of competing phases rests on the fitted energy of Fe, with which that metal's compounds are usually off by 0.1 eV for each of its atoms, and seldom by over 0.3. Alloys and other metal-rich compounds of Fe are left out in r²SCAN+U, and one of them might lower the mixture."]}, "run_times": {"this_property": ["r²SCAN+U finite-difference Γ-point phonons with their ground state (12 atoms, 90 k-points, spin-polarised): 8.0 min on 16 vCPUs (AMD EPYC).", "r²SCAN+U single point with Berry-phase polarisation, 11 runs (12 atoms, 6×6×6 k-mesh, spin-polarised): 30 s to 2.0 min each on 16 vCPUs (AMD EPYC), summing to 12 min.", "HSE06 single point (12 atoms, 36 k-points, spin-polarised): 89 s on 16 vCPUs (AMD EPYC).", "HSE06 DFPT permittivity and Born charges with their ground state (12 atoms, 36 k-points, 48-point k-mesh for the field's response in a reduced basis, 18-point k-mesh for the exact exchange in that response, spin-polarised): 47 min on 32 vCPUs (Intel Xeon).", "Together these used 31 vCPU-hours."]}}